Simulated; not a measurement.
{"formula": "CrCu7", "space_group": "Fm-3m", "property": "electric field gradients and quadrupole couplings", "method": {"name": "r²SCAN", "program": "dft", "known_error": "In our tests on 74 crystals, none a known magnet or with a U, 83 quadrupole couplings lay typically 10% from the measured ones, but small ones can be far off, and in four salts with nearly degenerate d orbitals Fe's Mössbauer splittings were mostly 1.6 to 3 times too large."}, "notes": ["The gradients are for atoms at rest. Vzz is the tensor's principal value of largest size. A coupling is the size of eQVzz/h, for the isotope's tabulated quadrupole moment Q (Stone, IAEA, INDC(NDS)-0833, 2021). A site's number counts its element's sites in the structure's order.", "The gradients are those of the magnetic state, whose order, uneven filling of the orbitals or slight distortion can give a site a gradient or an asymmetry that the structure's symmetry forbids. Where it makes a site's atoms differ, the largest is given. An NQR line leaves out the hyperfine field of that order, which would split it.", "The remaining notes are on the crystal's structure and ground state.", "r²SCAN puts the magnetic metals Cr, Fe and Co too low in energy beside many of their compounds, so one that has been made can seem unstable, most of all where that element is among its competing phases.", "r²SCAN can give a metal moments that are too large, or that the real one lacks, and can choose the wrong order."], "caution": "Some of these results are doubtful; see the notes after them.", "values": {"sites": {"Cr": {"Vzz_1e21_V_per_m2": 0.0}, "Cu1": {"Vzz_1e21_V_per_m2": 0.0}, "Cu2": {"Vzz_1e21_V_per_m2": -1.28, "asymmetry": 0.89, "Vzz_axis": "along ⟨110⟩ (towards a neighbouring Cu)", "isotope": "63Cu", "quadrupole_coupling_size_MHz": 6.8, "highest_NQR_line_MHz": 3.82}}}, "structure": {"cell": {"a": 7.26}, "sites": [["Cr", "4a", 0, 0, 0], ["Cu", "4b", 0.5, 0.5, 0.5], ["Cu", "24d", 0, 0.25, 0.25]], "relaxed_in": "r²SCAN", "starting_structure": "a calculated one from the Alexandria database"}, "ground_state": {"method": "r²SCAN", "program": "dft", "energy_above_hull_meV_per_atom": 88, "magnetic_order": "ferromagnetic"}, "notes_on_the_results": {"notes": ["By Löwdin's projections, Cu2's d orbitals hold 9.78 electrons, and dxy + dx²−y² − (dxz + dyz)/2 − dz² is −0.02, with z along the axis of Vzz. These counts move charge from anions to cations, so they compare only between sites with like neighbours, and to about 0.03 electron. A positive imbalance makes Vzz more positive, but uneven p orbitals, which aren't counted, often outweigh it.", "Where the asymmetry is near 1, Vzz's sign and axis say little."]}, "run_times": {"this_property": ["r²SCAN single point with electric field gradients (8 atoms, 16×16×16 k-mesh, spin-polarised): 21 s on 16 vCPUs (Intel Xeon).", "r²SCAN single point with electric field gradients (8 atoms, 2,000 k-points, spin-polarised): 1.9 min on 4 vCPUs (Intel Xeon).", "r²SCAN single point (8 atoms, 1,024 k-points, spin-polarised): 61 s on 4 vCPUs (Intel Xeon).", "Together these used 17 vCPU-minutes."]}}